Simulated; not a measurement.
{"formula": "LaCe2CuN4", "space_group": "Cmcm", "property": "relaxed structure and formation energy", "method": {"name": "r²SCAN", "program": "dft", "known_error": "On compounds other than oxides and halides in our tests, it missed measured formation enthalpies by 0.06 eV per atom and volumes by 1.6% on average. Its competing phases and elements may have used any of our builds. Put on one zero, their energies agreed within 0.13 meV per atom in nine of ten, but about one magnetic run in fifty ended in another state."}, "notes": ["A learned potential took the relaxation's first steps, and DFT finished it. No distortion of lower symmetry was looked for, except any that an order of spins or orbitals brings, so the crystal may be unstable against one.", "The hull is built from a list of measured and predicted phases of these elements, in the same method. Most of those were relaxed by a learned potential and then loosely by DFT, which in a few left the potential's cell as it was.", "In our tests the cohesive energies of 22 transition metals missed by 0.4 eV per atom on average, and a compound carries its elements' errors in proportion.", "A label such as N1 counts that element's sites, in the structure's order.", "The formation energy is relative to double hcp La, fcc Ce, fcc Cu and N₂ molecules.", "Our list of phases has no other structure of this formula, so none was compared.", "The gap in r²SCAN is typically 20 to 30% too narrow, by our tests."], "structure": {"cell": {"a": 3.552, "b": 11.579, "c": 11.674}, "sites": [["La", "4c", 0, 0.102, 0.25], ["Ce", "8f", 0, 0.3682, 0.0573], ["Cu", "4c", 0, 0.8371, 0.25], ["N", "4a", 0, 0, 0], ["N", "4c", 0, 0.4464, 0.25], ["N", "8f", 0, 0.2645, 0.6129]], "relaxed_in": "r²SCAN", "before_relaxation": {"source": "a calculated one from the Alexandria database", "space_group": "Cmcm", "cell": {"a": 3.564, "b": 11.604, "c": 11.708}, "sites": [["La", "4c", 0, 0.1021, 0.25], ["Ce", "8f", 0, 0.3685, 0.0569], ["Cu", "4c", 0, 0.838, 0.25], ["N", "4a", 0, 0, 0], ["N", "4c", 0, 0.4482, 0.25], ["N", "8f", 0, 0.264, 0.6125]]}}, "values": {"formation_energy_eV_per_atom": -1.33, "energy_above_hull_meV_per_atom": 0, "cohesive_energy_eV_per_atom": 5.7, "band_gap_eV": 1.25, "gap_is_direct": true, "least_direct_gap_eV": 1.25, "density_g_per_cm3": 7.45, "volume_Å3_per_atom": 15.0, "magnetic_order": "none", "dimensions_of_bonding": 3, "is_polar": false, "nearest_neighbours_Å": {"Cu–N": 1.99, "Ce–N": 2.32, "La–N": 2.53}, "neighbours": {"La": "8 N (2 at 2.53, 4 at 2.85 and 2 at 3.15 Å, the nearest two 89° apart), 3 Cu (1 at 3.07 and 2 at 3.25 Å), 2 La at 3.55 Å and 10 Ce (2 at 3.82, 4 at 3.94 and 4 at 4.02 Å)", "Ce": "6 N (1 at 2.32, 3 at 2.43 and 2 at 2.44 Å), 2 Cu at 2.89 Å, 5 Ce (1 at 3.33, 2 at 3.53 and 2 at 3.55 Å) and 5 La (1 at 3.82, 2 at 3.94 and 2 at 4.02 Å) [CeN₆ octahedron, angles 84 to 95°]", "Cu": "4 N (2 at 1.99 and 2 at 2.18 Å), 4 Ce at 2.89 Å and 3 La (1 at 3.07 and 2 at 3.25 Å) [CuN₄ tetrahedron]", "N1": "4 Ce at 2.43 Å and 2 La at 3.15 Å", "N2": "2 Cu at 2.18 Å (109° apart), 2 Ce at 2.43 Å and 2 La at 2.53 Å", "N3": "1 Cu at 1.99 Å, 3 Ce (1 at 2.32 and 2 at 2.44 Å) and 2 La at 2.85 Å"}, "shortest_distances_of_other_pairs_Å": {"Cu–Cu": 3.55}, "lowest_mixture_of_other_formulas": [{"formula": "Ce3N4", "space_group": "R-3m", "share_of_atoms": 0.583, "formation_energy_eV_per_atom": -1.582, "structure_is_by_analogy": true}, {"formula": "LaN", "space_group": "I4mm", "share_of_atoms": 0.167, "formation_energy_eV_per_atom": -1.531, "structure_is_from": "our own calculations"}, {"formula": "LaN2", "space_group": "C2/c", "share_of_atoms": 0.125, "formation_energy_eV_per_atom": -1.047, "structure_is_from": "OQMD"}, {"formula": "Cu", "share_of_atoms": 0.125}], "energy_above_that_mixture_meV_per_atom": -21}, "notes_on_the_results": {"notes": ["Through its 8 N, La shares faces with 2 La, edges with 10 Ce and 3 Cu, and corners with 2 La, 4 Ce and 2 Cu. Through its 6 N, Ce shares edges with 5 La, 5 Ce and 2 Cu, and corners with 2 La, 3 Ce (Ce–N–Ce 136 to 180°) and 1 Cu. Through its 4 N, Cu shares edges with 3 La and 4 Ce, and corners with 2 La, 2 Ce and 2 Cu (Cu–N–Cu 109°).", "The LaN in the mixture lies 12 meV per atom below a measured form, which is in space group Fm-3m (COD 1537959).", "The relaxed crystal is itself among the listed phases, one from Alexandria.", "No moments survive from a start with parallel spins.", "The band gap is direct, at a point near k = (0, 0.68, 0). The valence bands are as high at the zone-boundary point k = (0, 1, 0), to within 0.01 eV. Here k is in the reciprocal axes of the conventional cell."]}, "run_times": {"relaxation_and_ground_state": ["The learned potential PET-MAD, first guess at the structure, which DFT may not use (16 atoms): 16 s on 4 vCPUs (AMD EPYC).", "r²SCAN single point, 2 runs (16 atoms): 28 s (48 k-points, spin-polarised) and 41 s (192 k-points) on 4 vCPUs (Intel Xeon).", "r²SCAN relaxation (16 atoms, 48 k-points, 6 steps): 31 s on 4 vCPUs (Intel Xeon).", "r²SCAN single point with band energies (16 atoms, 48 k-points, bands at 70 k-points): 17 s on 16 vCPUs (Intel Xeon).", "r²SCAN single point with band energies, 2 runs (16 atoms, 48 k-points): 27 s (bands at 30 k-points) and 41 s (bands at 17 k-points) on 4 vCPUs (Intel Xeon).", "Together these used 17 vCPU-minutes."]}}